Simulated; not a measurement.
{"formula": "ScCoRh2C", "space_group": "P4/mmm", "property": "altermagnetism and spin splitting", "method": {"name": "r²SCAN", "program": "dft", "known_error": "Its classing of a given order agreed with a second analysis for all 137 antiferromagnets in our tests, so it is as sure as the calculated order and structure."}, "notes": ["The remaining notes are on the crystal's structure and ground state.", "r²SCAN puts the magnetic metals Cr, Fe and Co too low in energy beside many of their compounds, so one that has been made can seem unstable, most of all where that element is among its competing phases.", "r²SCAN can give a metal moments that are too large, or that the real one lacks, and can choose the wrong order."], "structure": {"cell": {"a": 4.089, "c": 3.787}, "sites": [["Sc", "1a", 0, 0, 0], ["Co", "1c", 0.5, 0.5, 0], ["Rh", "2e", 0, 0.5, 0.5], ["C", "1d", 0.5, 0.5, 0.5]], "relaxed_in": "r²SCAN", "starting_structure": "a calculated one from the Alexandria database"}, "values": {"is_altermagnet": false, "largest_spin_moment_within_a_sphere_μB": 0.88}, "ground_state": {"method": "r²SCAN", "program": "dft", "energy_above_hull_meV_per_atom": 122, "magnetic_order": "antiferromagnetic"}, "notes_on_the_results": {"notes": ["In the calculated order, spins are opposed in all of the Co–Co pairs at 3.79 Å and in all at 4.09 Å. The real crystal's pattern can be another.", "It isn't an altermagnet, since a translation takes one spin's atoms to the other's, which makes the two spins' bands the same at every k-point. None of the orders that were searched is one."]}}